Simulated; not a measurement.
{"formula": "La2(HPO3)3·2H2O", "space_group": "P-1", "property": "orbital make-up of the electronic states", "method": {"name": "r²SCAN, with Löwdin's projections of the states", "program": "our DFT code", "known_error": "In our tests on 61 crystals, our DFT code and VASP agreed within 0.05 eV on a centre and 1 point on a share nine times in ten, but another choice of orbitals often changes a share by 10 to 60% of itself, and typically moves a centre by 0.1 eV, or by 0.3 for an early metal's d and 0.7 for a metal's p."}, "notes": ["Our DFT code projects the states on free atoms' orbitals, made orthogonal by Löwdin's method, and our own script averages over energy, so counts and shares are approximate.", "A shell's centre is the mean energy of the middle 80% of its filled states, over all its element's atoms, and its marks are the means around their 10% and 90% points. Its count includes its share of the bonds, so a formally empty shell has one too.", "What a shell has below the lowest energy that is counted, as in the 2s bands of N, O and F, is left out, so its count can be short.", "Energies are from the valence-band top, and states are counted down to −12 eV. A shell may have gaps between its marks, so its centre is a mean and needn't be a level. Weight in a distant band can pull a mark far out, and the centre too.", "The shares of the highest filled and the lowest empty state are means over any states that are degenerate with them. Those within 0.3 eV can differ, since a flatter band nearby can outweigh that state.", "The rest of the states lies in shells that aren't named, such as most elements' outer s, or in no orbital, as between the atoms. Most metals' empty p shells aren't projected on, so their neighbours' counts and shares take in part of that weight.", "The d shell of La is wide enough to take in part of the neighbours' states, so its weight in the filled states can be too high.", "The f shell of La is empty in the free atom, so its count is mixed in from other states, and its weight in the filled states depends much on the projection.", "r²SCAN puts the empty f levels of La too low, so their share of the lowest empty states can be too high.", "The remaining notes are on the crystal's structure and ground state.", "The gap in r²SCAN is typically 20 to 30% too narrow, by our tests."], "structure": {"cell": {"a": 8.2, "b": 8.379, "c": 9.477, "alpha": 62.4, "beta": 68.06, "gamma": 75.33}, "sites": [["La", "2i", 0.0978, 0.0704, 0.1384], ["La", "2i", 0.3098, 0.7227, 0.5094], ["H", "2i", -0.026, 0.4762, 0.8701], ["H", "2i", 0.0671, 0.3905, 0.6113], ["H", "2i", 0.2608, 0.3277, 0.6034], ["H", "2i", 0.1714, 0.6117, 0.964], ["H", "2i", 0.2423, 0.3417, 0.3397], ["H", "2i", 0.4246, 0.5806, 0.1072], ["H", "2i", 0.4587, 0.8757, 0.8391], ["P", "2i", 0.1238, 0.2159, 0.3949], ["P", "2i", 0.3302, 0.9727, 0.7583], ["P", "2i", 0.5069, 0.3259, 0.8399], ["O", "2i", -0.0089, 0.8112, 0.4279], ["O", "2i", -0.0042, 0.7051, 0.7204], ["O", "2i", 0.0646, 0.6402, 0.0406], ["O", "2i", 0.1737, 0.4348, 0.5946], ["O", "2i", 0.1669, 0.0238, 0.884], ["O", "2i", 0.2273, 0.0472, 0.372], ["O", "2i", 0.2722, 0.8461, 0.7142], ["O", "2i", 0.3355, 0.2609, 0.9726], ["O", "2i", 0.3493, 0.8226, 0.1909], ["O", "2i", 0.4087, 0.1412, 0.6109], ["O", "2i", 0.4817, 0.4597, 0.6694]], "relaxed_in": "r²SCAN", "starting_structure": "a calculated one from the Materials Project"}, "values": {"filled_shells": {"La 5d": {"electrons_per_atom": 1.1, "centre_eV": -3.05, "lower_mark_eV": -5.7, "upper_mark_eV": -0.9}, "La 4f": {"electrons_per_atom": 0.2, "centre_eV": -1.98, "lower_mark_eV": -4.8, "upper_mark_eV": -0.4}, "H 1s": {"electrons_per_atom": 0.7, "centre_eV": -4.61, "lower_mark_eV": -7.7, "upper_mark_eV": -0.6}, "P 3p": {"electrons_per_atom": 1.4, "centre_eV": -4.79, "lower_mark_eV": -7.0, "upper_mark_eV": -3.0}, "O 2p": {"electrons_per_atom": 4.9, "centre_eV": -2.34, "lower_mark_eV": -5.8, "upper_mark_eV": -0.5}}, "shares_within_0.3_eV_of_the_valence_band_top_percent": {"O 2p": 94, "H 1s": 1, "La 5d": 1, "La 4f": 1, "the rest": 2}, "shares_within_0.3_eV_of_the_conduction_band_bottom_percent": {"La 4f": 97, "La 5d": 1, "O 2p": 1, "the rest": 1}, "shares_of_the_highest_filled_state_percent": {"O 2p": 96, "H 1s": 1, "La 5d": 1, "La 4f": 1, "the rest": 1}, "shares_of_the_lowest_empty_state_percent": {"La 4f": 91, "La 5d": 2, "H 1s": 2, "P 3p": 1, "the rest": 4}}, "ground_state": {"method": "r²SCAN", "program": "our DFT code", "energy_above_hull_meV_per_atom": 31, "magnetic_order": "none"}, "run_times": {"this_property": ["Our DFT code, r²SCAN single point with density of states (46 atoms, 48 k-points, 448-point k-mesh for the density of states): 1.9 min on 16 vCPUs (AMD EPYC)."]}}